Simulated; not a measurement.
{"formula": "Mo2MnGaN", "space_group": "P4/mmm", "property": "electric field gradients and quadrupole couplings", "method": {"name": "r²SCAN", "program": "dft", "known_error": "In our tests on 74 crystals, none a known magnet or with a U, 83 quadrupole couplings lay typically 10% from the measured ones, but small ones can be far off, and in four salts with nearly degenerate d orbitals Fe's Mössbauer splittings were mostly 1.6 to 3 times too large."}, "notes": ["The gradients are for atoms at rest. Vzz is the tensor's principal value of largest size. A coupling is the size of eQVzz/h, for the isotope's tabulated quadrupole moment Q (Stone, IAEA, INDC(NDS)-0833, 2021).", "The gradients are those of the magnetic state, whose order, uneven filling of the orbitals or slight distortion can give a site a gradient or an asymmetry that the structure's symmetry forbids. Where it makes a site's atoms differ, the largest is given. An NQR line leaves out the hyperfine field of that order, which would split it.", "The remaining notes are on the crystal's structure and ground state.", "r²SCAN can give a metal moments that are too large, or that the real one lacks, and can choose the wrong order."], "caution": "Some of these results are doubtful; see the notes after them.", "values": {"sites": {"Mo": {"Vzz_1e21_V_per_m2": -13.6, "asymmetry": 0.95, "isotope": "95Mo", "quadrupole_coupling_size_MHz": 7.23, "highest_NQR_line_MHz": 1.93}, "Mn": {"Vzz_1e21_V_per_m2": -6.82, "asymmetry": 0.0, "isotope": "55Mn", "quadrupole_coupling_size_MHz": 54.4, "highest_NQR_line_MHz": 16.3}, "Ga": {"Vzz_1e21_V_per_m2": -3.08, "asymmetry": 0.0, "Vzz_axis": "along c", "isotope": "69Ga", "quadrupole_coupling_size_MHz": 12.7, "highest_NQR_line_MHz": 6.36}, "N": {"Vzz_1e21_V_per_m2": 0.97, "asymmetry": 0.0, "isotope": "14N", "quadrupole_coupling_size_MHz": 0.48, "highest_NQR_line_MHz": 0.36}}}, "structure": {"cell": {"a": 4.133, "c": 3.823}, "sites": [["Mo", "2e", 0, 0.5, 0.5], ["Mn", "1a", 0, 0, 0], ["Ga", "1c", 0.5, 0.5, 0], ["N", "1b", 0, 0, 0.5]], "relaxed_in": "r²SCAN", "starting_structure": "a calculated one from the Alexandria database"}, "ground_state": {"method": "r²SCAN", "program": "dft", "energy_above_hull_meV_per_atom": 128, "magnetic_order": "ferromagnetic"}, "notes_on_the_results": {"notes": ["By Löwdin's projections, Ga's p orbital along the axis of Vzz holds 0.84 electrons, and the two across it 0.85 each on average. These counts move charge from anions to cations, so they compare only between sites with like neighbours, and to about 0.03 electron. In our tests an imbalance of under 0.2 electron followed the gradient poorly.", "At Mo, Mn and N, a coarser mesh of k-points may change the gradient by up to a quarter, or by 0.04 × 10²¹ V/m² where it is small.", "Where the asymmetry is near 1, Vzz's sign and axis say little."]}, "run_times": {"this_property": ["r²SCAN single point with electric field gradients (5 atoms, 5,880 k-points, spin-polarised): 43 s on 16 vCPUs (AMD EPYC).", "r²SCAN single point with electric field gradients (5 atoms, 2,816 k-points, spin-polarised): 72 s on 4 vCPUs (AMD EPYC).", "r²SCAN single point (5 atoms, 1,296 k-points, spin-polarised): 42 s on 4 vCPUs (AMD EPYC).", "Together these used 19 vCPU-minutes."]}}